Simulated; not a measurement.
{"material": "amorphous SiO₂/largely crystalline HfO₂ with an oxide layer of 75% Nb and 25% Sr", "family": "dipole layers between amorphous silica and largely crystalline hafnia", "design": {"dopant": "Sr", "codopant": "Nb", "share": 75}, "added_cations_1e14_per_cm2": {"Nb": 5.44, "Sr": 1.81}, "method": "Learned potentials made this structure. NEP89 quenched the two films, and PET-MAD relaxed them, and then, with every mass set to 25 u, melted the middle of the stack at 5000 K, held it at 3200 K for 4.5 ps, cooled it to 1400 K in 9 ps and then to 100 K, and relaxed it. r²SCAN at 500 eV (PAW, Γ point, dipole correction) then relaxed it for up to 12 steps, towards 0.12 eV/Å. Atoms tagged 0 stayed where the potentials put them, and those tagged 2 moved as one body. The undoped stacks' and crystalline oxides' values were calculated beforehand in the DFT code, with the same PAW files. A threshold shift is the vacuum step of a blank, which is the same stack with a layer of HfO₂, less this stack's.", "check_against_measurements": "This method missed its check: for six elements, differences between mean shifts were 0.32 V off, where 0.25 was allowed and predicting no change gives 0.44. That supports a large change's direction, and not its size. The other quantities are unchecked. No measured shift was compared for Nb. Measured with Sr alone, in other stacks: the most negative of five caps of unknown dose (Kirsch et al., Applied Physics Letters, 2008), whose shifts were 0.25 to 0.6 V in size (Sivasubramani et al., VLSI Symposium 2007).", "limits": "There is no silicon channel, gate metal or fixed charge, and the layer was put at the interface by hand. The potentials have no explicit long-range electrostatics. PET-MAD's energies favour large dipoles more than r²SCAN's do, so it probably exaggerates differences between layers. The slab's free faces can set its gap. The melt's height is fixed by an assumed volume for each oxide, which the added thickness mostly repeats.", "note": "This is one small glass. Its step scatters from glass to glass by 0.6 to 1.2 V, depending on the layer, so only the mean of many is a prediction. A state's shares are as the DFT code divides it among the atoms, and another division would give other shares.", "zero_of_the_shifts": "The blank only adds HfO₂ to HfO₂, which should shift nothing, yet its vacuum step lies 0.26 ± 0.05 V from that of the stack with no layer, for an unknown cause. So the zero of these shifts is unsure by about that much, and those from the blank were mostly more negative than the measured ones.", "threshold_shift_of_all_cells_V": {"mean": -0.516, "standard_error": 0.071, "cells": 128, "mean_from_the_stack_with_no_layer": -0.252}, "r2SCAN": {"vacuum_step_hafnia_less_silica_eV": 0.206, "slab_gap_eV": 2.798, "highest_filled_state_shares": {"O": 0.93, "Si": 0.0, "Hf": 0.06, "Nb": 0.0, "Sr": 0.0}, "lowest_empty_state_shares": {"O": 0.32, "Si": 0.01, "Hf": 0.02, "Nb": 0.64, "Sr": 0.0}, "threshold_shift_V": -0.66, "largest_force_left_eV_per_angstrom": 0.12, "dopants": {"Nb": {"effective_coordination_number": 4.28, "oxygen_bond_angstrom": 1.887, "share_of_its_oxygens_on_Si": 0.27, "share_of_its_oxygens_on_Hf": 0.54}, "Sr": {"effective_coordination_number": 5.02, "oxygen_bond_angstrom": 2.529, "share_of_its_oxygens_on_Si": 0.0, "share_of_its_oxygens_on_Hf": 0.67}}, "Si_O_Si_bridges": 44, "oxygens_on_one_Si": 8, "O_O_bonds": 0}, "structure_from_the_learned_potentials": {"cell_angstrom": [10.5, 10.5, 30.0], "elements": "O O Si Si Si O O O Si O O Si O O Si O Si O Si Si O O O O O Si O Si O O O O Si O Si Si O O Si O O O O Si O O O O O O Si O O Si O O O O O O Si O Si O Si Si O O O Si Si O O O O O O O Hf O O Hf O Hf O Hf Hf O Hf O Hf Hf O O Hf O O O Hf O O O O O O Hf O O Hf O O Hf O O Hf O Hf O Hf O Hf Hf Hf O Hf O Hf O O O Hf O O O O O O O O O Hf O O Hf O O Nb O Nb O Sr Sr O Nb O Nb O Nb O O O Nb O O O O O O O", "tags": "1110001110011001101110100001111000000010001001111010111100111110101110002211112111212211122112112221222112211121111121111221221112121211221111121111111111111111111111111", "positions_angstrom": [[5.147, 9.01, 10.952], [9.833, 0.694, 10.644], [0.678, 6.657, 11.23], [5.177, 0.056, 7.008], [10.236, 8.836, 7.394], [8.065, 0.122, 8.707], [2.754, 3.882, 13.757], [1.282, 0.178, 12.365], [6.766, 9.487, 14.202], [1.141, 4.42, 7.787], [4.697, 5.555, 5.827], [9.143, 2.838, 13.153], [6.889, 0.307, 13.315], [2.021, 5.082, 5.423], [1.091, 3.98, 6.221], [0.863, 8.882, 14.254], [4.619, 8.306, 12.32], [6.965, 6.523, 6.971], [9.094, 10.036, 9.811], [4.642, 4.185, 9.449], [1.122, 6.256, 9.706], [5.476, 10.496, 8.571], [7.985, 6.916, 9.277], [4.266, 1.364, 6.609], [8.49, 2.088, 6.978], [3.159, 6.142, 5.953], [2.283, 10.496, 5.637], [5.14, 10.438, 10.155], [1.176, 5.752, 12.476], [1.664, 2.056, 10.484], [5.499, 4.583, 10.782], [9.384, 10.019, 6.598], [2.674, 8.983, 6.151], [4.204, 9.258, 6.728], [2.622, 1.268, 6.621], [8.585, 3.684, 6.634], [8.774, 4.814, 7.815], [2.877, 6.382, 7.54], [2.882, 1.571, 9.55], [6.706, 0.15, 6.402], [2.934, 7.616, 5.269], [1.292, 8.655, 6.983], [9.188, 1.952, 14.507], [8.154, 0.487, 7.129], [1.854, 2.555, 6.043], [8.344, 9.004, 10.83], [3.221, 4.92, 9.574], [5.696, 8.479, 13.516], [4.114, 2.637, 9.321], [9.471, 7.399, 7.201], [6.507, 1.537, 12.358], [7.084, 4.106, 6.044], [6.986, 6.809, 11.579], [0.59, 1.323, 11.45], [6.167, 0.962, 10.882], [4.492, 6.688, 12.106], [10.009, 3.853, 5.788], [5.543, 4.683, 8.191], [3.221, 8.894, 12.927], [9.562, 6.666, 11.336], [8.242, 7.379, 10.774], [4.682, 4.111, 15.537], [1.624, 9.158, 12.774], [2.164, 1.002, 8.181], [5.809, 5.735, 11.884], [2.068, 5.464, 8.604], [0.007, 2.524, 12.342], [3.582, 0.349, 10.33], [7.799, 2.519, 12.295], [8.352, 6.4, 7.833], [6.032, 5.204, 6.717], [10.206, 9.215, 8.974], [9.341, 3.252, 23.086], [1.835, 10.112, 22.467], [10.446, 1.601, 21.415], [4.954, 1.563, 21.432], [7.905, 1.894, 17.055], [4.992, 5.645, 21.57], [3.278, 8.513, 22.916], [10.296, 8.364, 20.37], [6.361, 5.063, 13.252], [8.669, 8.788, 18.978], [9.92, 8.596, 24.731], [5.987, 3.405, 22.015], [1.866, 1.518, 24.392], [3.047, 1.476, 22.729], [5.522, 0.063, 17.265], [7.59, 4.482, 21.122], [0.963, 5.076, 17.419], [4.095, 3.294, 22.882], [8.652, 1.333, 22.882], [0.56, 10.306, 20.706], [2.765, 8.07, 20.987], [6.776, 4.668, 23.627], [5.979, 10.359, 21.822], [9.529, 2.963, 19.534], [9.732, 6.946, 22.845], [7.178, 7.659, 24.657], [5.903, 6.532, 23.706], [5.902, 1.715, 18.587], [9.846, 10.087, 22.591], [1.471, 3.468, 22.593], [1.947, 8.564, 24.546], [7.351, 8.953, 20.797], [7.211, 9.97, 18.298], [0.592, 6.839, 24.306], [1.689, 6.728, 22.607], [1.774, 9.848, 19.107], [6.39, 7.183, 20.664], [4.065, 9.075, 17.229], [1.858, 4.943, 24.615], [5.979, 3.392, 17.119], [1.656, 3.808, 18.706], [5.186, 2.242, 12.968], [8.039, 1.582, 19.115], [6.355, 9.681, 15.706], [8.686, 5.156, 22.847], [7.837, 6.842, 19.301], [0.793, 3.279, 20.593], [4.912, 7.216, 19.34], [1.028, 6.71, 20.477], [2.989, 5.089, 22.907], [0.478, 3.301, 24.287], [4.787, 4.92, 17.841], [8.348, 8.456, 23.252], [9.862, 1.336, 24.574], [3.401, 8.706, 19.135], [10.192, 5.074, 21.032], [10.416, 6.171, 18.756], [7.345, 10.249, 23.25], [3.945, 5.39, 19.57], [9.882, 5.126, 24.627], [9.493, 0.104, 19.364], [5.362, 8.304, 22.469], [7.438, 6.796, 22.331], [4.652, 10.127, 19.912], [3.908, 6.679, 23.967], [4.274, 10.437, 23.154], [7.462, 1.205, 20.969], [2.408, 6.656, 18.739], [8.742, 4.883, 19.338], [6.849, 2.178, 23.212], [2.392, 1.682, 20.69], [0.654, 10.186, 24.18], [6.935, 6.704, 15.49], [1.115, 8.188, 11.594], [4.189, 2.56, 14.581], [4.536, 3.471, 19.999], [7.715, 5.387, 14.572], [2.368, 5.034, 20.882], [1.871, 0.053, 16.635], [4.507, 6.635, 16.103], [0.07, 1.478, 17.03], [4.078, 1.682, 19.615], [5.381, 1.712, 15.949], [1.322, 4.865, 14.207], [3.594, 1.187, 17.902], [9.738, 8.24, 15.147], [1.94, 5.974, 15.624], [0.635, 3.768, 15.579], [9.628, 8.64, 16.936], [9.46, 2.622, 16.297], [9.557, 4.356, 17.333], [7.431, 3.992, 15.696], [7.231, 3.857, 18.609], [8.31, 8.88, 14.163], [9.609, 6.44, 14.948], [2.875, 1.399, 14.922], [9.284, 4.403, 13.564]]}, "structure_after_r2SCAN": {"cell_angstrom": [10.5, 10.5, 30.0], "elements": "O O Si Si Si O O O Si O O Si O O Si O Si O Si Si O O O O O Si O Si O O O O Si O Si Si O O Si O O O O Si O O O O O O Si O O Si O O O O O O Si O Si O Si Si O O O Si Si O O O O O O O Hf O O Hf O Hf O Hf Hf O Hf O Hf Hf O O Hf O O O Hf O O O O O O Hf O O Hf O O Hf O O Hf O Hf O Hf O Hf Hf Hf O Hf O Hf O O O Hf O O O O O O O O O Hf O O Hf O O Nb O Nb O Sr Sr O Nb O Nb O Nb O O O Nb O O O O O O O", "tags": "1110001110011001101110100001111000000010001001111010111100111110101110002211112111212211122112112221222112211121111121111221221112121211221111121111111111111111111111111", "positions_angstrom": [[5.118, 8.962, 10.878], [9.837, 0.686, 10.63], [0.698, 6.727, 11.183], [5.177, 0.056, 7.008], [10.236, 8.836, 7.394], [8.065, 0.122, 8.707], [2.987, 3.925, 13.6], [1.274, 0.25, 12.353], [6.854, 9.425, 14.062], [1.141, 4.42, 7.787], [4.697, 5.555, 5.827], [9.106, 2.921, 12.968], [6.964, 0.283, 13.235], [2.021, 5.082, 5.423], [1.091, 3.98, 6.221], [0.839, 8.869, 14.166], [4.58, 8.308, 12.265], [6.965, 6.523, 6.971], [9.088, 10.027, 9.814], [4.645, 4.183, 9.453], [1.13, 6.297, 9.665], [5.476, 10.496, 8.571], [7.969, 6.894, 9.279], [4.266, 1.364, 6.609], [8.49, 2.088, 6.978], [3.159, 6.142, 5.953], [2.283, 10.496, 5.637], [5.122, 10.409, 10.137], [1.28, 5.843, 12.399], [1.673, 2.084, 10.443], [5.493, 4.582, 10.789], [9.384, 10.019, 6.598], [2.674, 8.983, 6.151], [4.204, 9.258, 6.728], [2.622, 1.268, 6.621], [8.585, 3.684, 6.634], [8.774, 4.814, 7.815], [2.877, 6.382, 7.54], [2.896, 1.578, 9.543], [6.706, 0.15, 6.402], [2.934, 7.616, 5.269], [1.292, 8.655, 6.983], [9.215, 2.082, 14.338], [8.154, 0.487, 7.129], [1.854, 2.555, 6.043], [8.316, 8.989, 10.805], [3.216, 4.906, 9.565], [5.68, 8.485, 13.438], [4.13, 2.634, 9.301], [9.471, 7.399, 7.201], [6.539, 1.493, 12.279], [7.084, 4.106, 6.044], [7.007, 6.75, 11.602], [0.583, 1.372, 11.406], [6.179, 0.902, 10.823], [4.452, 6.697, 12.04], [10.009, 3.853, 5.788], [5.543, 4.683, 8.191], [3.196, 8.928, 12.858], [9.588, 6.691, 11.306], [8.236, 7.362, 10.776], [4.683, 3.998, 15.567], [1.597, 9.21, 12.712], [2.164, 1.002, 8.181], [5.77, 5.734, 11.904], [2.068, 5.464, 8.604], [-0.006, 2.639, 12.189], [3.575, 0.349, 10.324], [7.8, 2.483, 12.113], [8.352, 6.4, 7.833], [6.032, 5.204, 6.717], [10.206, 9.215, 8.974], [9.422, 3.141, 22.917], [1.916, 10.002, 22.298], [10.549, 1.505, 21.25], [5.047, 1.449, 21.252], [8.084, 1.788, 16.882], [5.072, 5.524, 21.398], [3.359, 8.402, 22.747], [10.37, 8.273, 20.24], [6.203, 5.134, 13.344], [8.75, 8.692, 18.824], [10.0, 8.485, 24.562], [6.068, 3.305, 21.851], [1.947, 1.407, 24.223], [3.128, 1.365, 22.56], [5.627, -0.046, 17.123], [7.674, 4.393, 20.939], [1.112, 5.117, 17.285], [4.176, 3.184, 22.713], [8.733, 1.222, 22.712], [0.633, 10.212, 20.54], [2.832, 7.97, 20.815], [6.857, 4.558, 23.457], [6.066, 10.236, 21.657], [9.682, 2.876, 19.356], [9.813, 6.835, 22.676], [7.259, 7.548, 24.488], [5.984, 6.422, 23.536], [6.012, 1.605, 18.428], [9.927, 9.976, 22.422], [1.551, 3.357, 22.423], [2.028, 8.453, 24.377], [7.428, 8.823, 20.63], [7.294, 9.862, 18.155], [0.673, 6.728, 24.137], [1.77, 6.617, 22.438], [1.852, 9.745, 18.933], [6.489, 7.043, 20.486], [4.166, 8.968, 17.063], [1.939, 4.832, 24.446], [6.07, 3.284, 17.024], [1.817, 3.815, 18.516], [5.228, 2.195, 12.885], [8.149, 1.511, 18.955], [6.522, 9.592, 15.591], [8.766, 5.045, 22.678], [7.914, 6.725, 19.107], [0.909, 3.189, 20.425], [4.97, 7.139, 19.213], [1.095, 6.633, 20.347], [3.07, 4.978, 22.738], [0.559, 3.19, 24.117], [5.062, 4.91, 17.78], [8.429, 8.345, 23.083], [9.942, 1.225, 24.405], [3.473, 8.607, 18.966], [10.28, 4.976, 20.869], [10.507, 6.128, 18.619], [7.426, 10.138, 23.081], [4.014, 5.287, 19.414], [9.963, 5.016, 24.458], [9.593, 0.007, 19.18], [5.443, 8.193, 22.3], [7.514, 6.687, 22.168], [4.738, 10.029, 19.715], [3.988, 6.568, 23.798], [4.354, 10.326, 22.985], [7.566, 1.076, 20.794], [2.493, 6.57, 18.557], [8.858, 4.791, 19.177], [6.928, 2.069, 23.023], [2.478, 1.587, 20.504], [0.734, 10.075, 24.011], [7.25, 6.819, 15.427], [1.097, 8.278, 11.492], [4.253, 2.501, 14.516], [4.601, 3.359, 19.815], [7.763, 5.373, 14.478], [2.439, 4.933, 20.722], [1.942, -0.078, 16.46], [4.783, 6.637, 16.071], [0.297, 1.534, 16.793], [4.165, 1.558, 19.444], [5.489, 1.611, 15.808], [1.616, 4.964, 14.106], [3.687, 1.09, 17.726], [9.708, 8.143, 15.011], [2.242, 6.0, 15.556], [0.715, 3.891, 15.3], [9.67, 8.56, 16.794], [9.588, 2.626, 16.152], [9.706, 4.325, 17.179], [7.476, 4.016, 15.636], [7.397, 3.673, 18.476], [8.356, 8.764, 13.879], [9.809, 6.351, 14.809], [2.9, 1.387, 14.818], [9.048, 4.504, 13.245]]}, "run_times": ["melt and quench of 2 cells with the learned potential PET-MAD, 64 runs (169 atoms): 2,205 to 4,944 s each on 4 vCPUs (AMD EPYC, Intel Xeon).", "r²SCAN relaxation, 128 runs (169 atoms): 111 to 1,099 s each on 16 vCPUs (AMD EPYC, Intel Xeon).", "HSE06 single point, 4 runs (169 atoms): 455 to 618 s each on 16 vCPUs (AMD EPYC)."]}